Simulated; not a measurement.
{"formula": "ZnMoO4", "space_group": "C2/m", "property": "relaxed structure and formation energy", "method": {"name": "r²SCAN", "program": "dft", "known_error": "On oxides and halides in our tests, it missed measured formation enthalpies by 0.07 eV per atom and volumes by 1% on average. Its competing phases and elements may have used any of our builds. Put on one zero, their energies agreed within 0.13 meV per atom in nine of ten, but about one magnetic run in fifty ended in another state."}, "notes": ["A learned potential took the relaxation's first steps, and DFT finished it. No distortion of lower symmetry was looked for, except any that an order of spins or orbitals brings, so the crystal may be unstable against one.", "The hull is built from a list of measured and predicted phases of these elements, in the same method. Most of those were relaxed by a learned potential and then loosely by DFT, which in a few left the potential's cell as it was.", "In our tests the cohesive energies of 22 transition metals missed by 0.4 eV per atom on average, and a compound carries its elements' errors in proportion.", "A label such as Zn1 counts that element's sites, in the structure's order.", "The formation energy is relative to hcp Zn, bcc Mo and O₂ molecules.", "In a wide-gap oxide of Ti, V, Nb, Ta, Mo or W, the gap in r²SCAN is typically 0 to 15% below the measured edge of absorption, by our tests."], "caution": "Some of these results are doubtful; see the notes after them.", "values": {"formation_energy_eV_per_atom": -1.969, "energy_above_hull_meV_per_atom": 14, "cohesive_energy_eV_per_atom": 5.05, "band_gap_eV": 3.83, "gap_is_direct": false, "least_direct_gap_eV": 3.88, "density_g_per_cm3": 4.66, "volume_Å3_per_atom": 13.4, "magnetic_order": "none", "dimensions_of_bonding": 3, "is_polar": false, "nearest_neighbours_Å": {"Mo–O": 1.74, "Zn–O": 2.02}, "neighbours": {"Zn1 and Zn2": "6 O at 2.02 to 2.19 Å [ZnO₆ octahedron, angles 79 to 99°]", "Mo1 and Mo2": "4 O at 1.74 to 1.84 Å [MoO₄ tetrahedron, angles 105 to 120°]", "O1": "1 Mo at 1.84 Å and 3 Zn (1 at 2.14 and 2 at 2.19 Å)", "O2, O4 and O5": "1 Mo at 1.74 to 1.76 Å and 1 Zn at 2.02 to 2.05 Å (Mo–O–Zn 155 to 166°)", "O3": "1 Mo at 1.81 Å and 2 Zn at 2.06 and 2.13 Å"}, "shortest_distances_of_other_pairs_Å": {"Zn–Zn": 3.23, "Zn–Mo": 3.45}, "lowest_mixture_of_other_formulas": [{"formula": "Zn3Mo2O9", "space_group": "P2_1/m", "share_of_atoms": 0.778, "formation_energy_eV_per_atom": -1.925, "structure_is_from": "the Materials Project"}, {"formula": "MoO3", "space_group": "P2_1/c", "share_of_atoms": 0.222, "formation_energy_eV_per_atom": -2.069, "structure_is_from": "the Materials Project"}], "energy_above_that_mixture_meV_per_atom": -12}, "measured": ["Measured on ZnMoO4 (wolframite, P2/c): band gap 3.22 eV.", "Measured on ZnMoO4 (P2/c): band gap 3.17 eV (powder, diffuse reflectance).", "Measured on ZnMoO4 (P-1): density 4.34 g/cm³.", "Measured on ZnMoO4 (P-1): formation enthalpy -1139.7 kJ/mol, or -1.9687 eV/atom.", "Measured on ZnMoO4 (P-1): formation enthalpy -1139.7 kJ/mol.", "Measured on ZnMoO4 (P-1): volume 14.27 Å³/atom (diffraction)."], "structure": {"cell": {"a": 10.301, "b": 9.296, "c": 7.025, "beta": 107.1}, "sites": [["Zn", "4g", 0, 0.1811, 0], ["Zn", "4i", 0.2025, 0, 0.3574], ["Mo", "4h", 0, 0.2496, 0.5], ["Mo", "4i", 0.2695, 0, 0.904], ["O", "4i", 0.141, 0, 0.0393], ["O", "4i", 0.1982, 0, 0.6435], ["O", "8j", 0.0414, 0.1526, 0.3026], ["O", "8j", 0.1347, 0.3444, 0.029], ["O", "8j", 0.1418, 0.3553, 0.6091]], "relaxed_in": "r²SCAN", "before_relaxation": {"source": "a guess, made by putting other elements into another crystal's structure, and relaxing or resizing it with learned potentials", "space_group": "C2/m", "cell": {"a": 10.291, "b": 9.278, "c": 7.031, "beta": 107.01}, "sites": [["Zn", "4g", 0, 0.1798, 0], ["Zn", "4i", 0.2022, 0, 0.3584], ["Mo", "4h", 0, 0.2501, 0.5], ["Mo", "4i", 0.27, 0, 0.9061], ["O", "4i", 0.1405, 0, 0.0398], ["O", "4i", 0.1998, 0, 0.6463], ["O", "8j", 0.0417, 0.1522, 0.3037], ["O", "8j", 0.1342, 0.3438, 0.0278], ["O", "8j", 0.1423, 0.3554, 0.609]]}}, "notes_on_the_results": {"notes": ["Through its 6 O, Zn1 shares edges with 3 Zn, and corners with 6 Mo. Through its 6 O, Zn2 shares edges with 2 Zn, and corners with 6 Mo. Through its 4 O, each Mo shares corners with 6 Zn.", "The crystal lies 14 meV per atom above another structure of this formula, one from the Materials Project in space group P2/c. That structure has a formation energy of −1.983 eV per atom and 10.9 Å³ per atom, and is listed with 12 atoms in its primitive cell. On its own mesh of k-points, that structure's gap is 2.6 eV in r²SCAN. The Materials Project or the COD lists a sample in that space group.", "The MoO₃ in the mixture lies 28 meV per atom below a measured form, which is in space group Pnma (COD 9014987).", "Another structure of this formula, a measured one (COD 1528282) in space group P-1, lies 13 meV per atom below the crystal.", "The relaxed crystal is itself among the listed phases, one built by analogy with a form of MgMoO₄.", "No moments survive from a start with parallel spins.", "The band gap is indirect, from the zone-boundary point k = (1, 0, 0) to Γ. The least direct gap lies at a point near k = (0.31, 0, 0.17). Here k is in the reciprocal axes of the conventional cell."]}, "run_times": {"relaxation_and_ground_state": ["The learned potential PET-MAD, first guess at the structure, which DFT may not use (24 atoms): 17 s on 4 vCPUs (AMD EPYC).", "r²SCAN single point, 2 runs (24 atoms): 9 s (36 k-points, spin-polarised) and 13 s (120 k-points) on 16 vCPUs (AMD EPYC).", "r²SCAN relaxation (24 atoms, 36 k-points, 5 steps): 12 s on 16 vCPUs (AMD EPYC).", "r²SCAN single point with band energies, 3 runs (24 atoms, 36 k-points): from 8 s (bands at 17 k-points) to 14 s (bands at 43 k-points) on 16 vCPUs (AMD EPYC), summing to 34 s.", "Together these used 19 vCPU-minutes."]}}